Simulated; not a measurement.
{"formula": "LiBiPt2O4", "space_group": "P4/nmm", "property": "Bader charges", "method": {"name": "r²SCAN, with Bader's analysis of the density", "program": "our DFT code", "known_error": "In our tests on over 100 crystals, our DFT code's and VASP's mean charges of an element differed by 0.01 e in the median, and by about 0.3 e at most, in perchlorates, where our DFT code's match a calculation with all the electrons."}, "notes": ["A Bader charge is not an oxidation state: in a salt it's usually smaller, and in an alloy it also counts how the atoms share the space.", "Our own script averages the atoms' charges, and gives any maximum of the density on a bond between two like atoms of a non-metal or metalloid to those atoms.", "The values leave out spin–orbit coupling."], "caution": "The crystal's structure or ground state is in some doubt; see the notes after the results.", "structure": {"origin_choice": 2, "cell": {"a": 6.912, "c": 4.355}, "sites": [["Li", "2a", 0.75, 0.25, 0], ["Bi", "2c", 0.25, 0.25, 0.0351], ["Pt", "4e", 0, 0, 0.5], ["O", "8i", 0.25, 0.523, 0.7407]], "relaxed_in": "r²SCAN", "starting_structure": "a calculated one from the Open Quantum Materials Database"}, "values": {"mean_charges_e": {"Li": 0.89, "Bi": 1.7, "Pt": 0.82, "O": -1.06}, "mean_basin_volumes_Å3": {"Li": 2.9, "Bi": 18.5, "Pt": 18.1, "O": 11.6}}, "ground_state": {"method": "r²SCAN", "program": "our DFT code", "energy_above_hull_meV_per_atom": 0, "magnetic_order": "none"}, "notes_on_the_results": {"notes": ["The remaining notes are on the crystal's structure and ground state.", "In r²SCAN, a gap as narrow as this crystal's is often half the real one, or less."]}, "run_times": {"this_property": ["Our DFT code, r²SCAN single point with Bader charges (16 atoms, 180 k-points): 34 s on 4 vCPUs (Intel Xeon)."]}}